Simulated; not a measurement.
{"formula": "Ca2NiPt4Sb3", "space_group": "P-4m2", "property": "electric field gradients and quadrupole couplings", "method": {"name": "r²SCAN", "program": "dft", "known_error": "In our tests on 74 crystals, none a known magnet or with a U, 83 quadrupole couplings lay typically 10% from the measured ones, but small ones can be far off, and in four salts with nearly degenerate d orbitals Fe's Mössbauer splittings were mostly 1.6 to 3 times too large."}, "notes": ["Spin–orbit coupling is left out, which can move the gradients at and beside Pt and Sb. In our tests it moved some heavy elements' by next to nothing, and Bi's in Bi₂Se₃ by over half.", "The gradients are those of the magnetic state, whose order, uneven filling of the orbitals or slight distortion can give a site a gradient or an asymmetry that the structure's symmetry forbids.", "The remaining notes are on the crystal's structure and ground state.", "r²SCAN can give a metal moments that are too large, or that the real one lacks, and can choose the wrong order."], "caution": "Some of these results are doubtful; see the notes after them.", "values": {"sites": null}, "structure": {"cell": {"a": 4.471, "c": 10.562}, "sites": [["Ca", "2g", 0, 0.5, 0.2438], ["Ni", "1a", 0, 0, 0], ["Pt", "1c", 0.5, 0.5, 0.5], ["Pt", "1d", 0, 0, 0.5], ["Pt", "2g", 0, 0.5, 0.8782], ["Sb", "1b", 0.5, 0.5, 0], ["Sb", "2g", 0, 0.5, 0.6361]], "relaxed_in": "r²SCAN", "starting_structure": "a calculated one from the Alexandria database"}, "ground_state": {"method": "r²SCAN", "program": "dft", "energy_above_hull_meV_per_atom": 98, "magnetic_order": "antiferromagnetic", "kind_of_order_is_decided_in_this_method": false}, "notes_on_the_results": {"notes": ["The gradients are for atoms at rest. Vzz is the tensor's principal value of largest size, in 10²¹ V/m², and η its asymmetry. A site's number counts its element's sites in the structure's order. None is given as a value, since a gradient at Pt didn't settle.", "The gradient at Pt1 didn't settle, since its Vzz of about +1.79 changes by 0.74 on a coarser mesh of k-points.", "At Pt2, Vzz = +1.84 to +2.73 along c and η = 0. A coarser mesh of k-points changes it by 11%.", "At Pt3, Vzz = +13.7 to +19.6 at right angles to c and η = 0.48 to 0.78.", "By Löwdin's projections, Pt2's d orbitals hold 9.16 electrons, and dxy + dx²−y² − (dxz + dyz)/2 − dz² is +0.03, with z along the axis of Vzz; Pt3's d orbitals hold 9.14 electrons, and dxy + dx²−y² − (dxz + dyz)/2 − dz² is −0.09, with z along the axis of Vzz. These counts move charge from anions to cations, so they compare only between sites with like neighbours, and to about 0.03 electron. A positive imbalance makes Vzz more positive, but uneven p orbitals, which aren't counted, often outweigh it.", "Vzz at other sites: Ca −0.36 to −0.21, Ni +1.81, Sb1 +0.55 (with η = 0.86, so of unsure sign), Sb2 −3.93 to −3.35.", "At another element's site that isn't called unsure, a coarser mesh of k-points may change the gradient by up to a quarter, or by 0.04 × 10²¹ V/m² where it is small.", "The remaining notes are on the crystal's structure and ground state.", "The magnetic order is undecided, since the lowest states are too close to rank with confidence.", "In its magnetic order, a distortion shifts atoms by up to 0.02 Å, which is averaged out in the structure that is given."]}, "run_times": {"this_property": ["r²SCAN single point with electric field gradients (40 atoms, 128 k-points, spin-polarised, 800 eV cutoff): 28 min on 16 vCPUs (AMD EPYC).", "r²SCAN single point with electric field gradients (40 atoms, 81 k-points, spin-polarised, 800 eV cutoff): 32 min on 32 vCPUs (Intel Xeon).", "r²SCAN single point with electric field gradients, with its SCF unconverged, 2 runs (40 atoms, 81 k-points, spin-polarised, 800 eV cutoff): 29 to 48 min each on 16 vCPUs (AMD EPYC).", "r²SCAN single point, with its SCF unconverged (40 atoms, 128 k-points, spin-polarised): 32 min on 16 vCPUs (Intel Xeon).", "r²SCAN single point (40 atoms, 128 k-points, spin-polarised): 29 min on 32 vCPUs (Intel Xeon).", "Together these used 69 vCPU-hours."]}}